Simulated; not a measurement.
{"material": "Mg₃La on AlGaN₂(000-1)", "family": "contacts to nitride semiconductors", "design": {"semiconductor": "AlGaN2", "face": "(000-1)", "contact": "Mg3La"}, "name": "Mg₃La on AlGaN₂(000-1)", "semiconductor": "AlGaN2", "semiconductor_face": "(000-1)", "contact": "Mg3La", "contact_structure": "relaxed from COD 1539226", "contact_space_group": "Fm-3m", "spin": "none, so any magnetic order is left out", "terminating_element": null, "segregated_element": null, "method": "Periodic cells of alternating semiconductor and contact, each with two interfaces and its own orientation of the contact, which takes the strain. The learned potential PET-MAD chose each cell's endings and arrangement. Our DFT code then relaxed all but the semiconductor's middle in r²SCAN (PAW, 480 eV). A barrier joins r²SCAN's Fermi level to the bulk's HSE06 band edges through the electrostatic potential in that middle, with spin–orbit coupling in the valence edge. It is the named face's, and the interface energy is the mean of that face's and the opposite one's. The interface energy is against the bulk semiconductor and the strained contact, whose strain energy is the learned potential's, at the chemical potentials given, which are in the middle of any range that is left free, and against the pure element for any added atoms. That with no reservoir has each cell at the potentials that favour it least, of those that the two crystals allow with the difference between the two mixed elements held as given. A relaxation has settled once its forces are under 0.12 eV/Å and the next step promises under 0.03 eV, or once they are under 0.35 eV/Å and two steps have gained under 0.03 eV.", "check_against_measurements": {"summary": "This method failed its comparison with measurements on such contacts. Against published electron barriers of 13 contacts on GaN and AlN, it was 1.16 eV off (root mean square), though studies of n-type and p-type layers differ by more than that among themselves. Within one study, the difference between two contacts was 1.00 eV off, which is worse than the 0.42 eV of predicting none. AlGaN₂, BN, most compounds and interface energies are unchecked. That comparison came before the search was made to favour stoichiometric faces, and a rerun of most of its cases was still worse than predicting none. The calculated gaps of GaN and AlN are 3.15 and 5.61 eV, against a measured 3.43 (Liu et al., MRS Proceedings) and 6.02 (Physical Review B 82, 075208, 2010). So these values are this method's, and aren't known to be a real contact's.", "properties": {}}, "notes": ["across this face the ordered alloy is a stack of pure planes, and each face is tried with only three of its four endings, so which parent compound's layer the contact meets, and a surplus of up to a plane, needn't be a preference", "on this polar face the barrier is rough, as the potential's slope in the semiconductor's middle is followed in a straight line to the face", "every interface is clean and at 0 K; the search lets the outer 3 to 4 Å of each crystal mix, which for a reactive metal can take up most or all of the contact, as that may be only 11 Å thick", "the search is short and can miss the lowest arrangement, and the barriers have no image lowering or band bending", "the k-mesh is shifted to leave out the zone's centre, so states at a band's very edge aren't sampled; a negative barrier means that the Fermi level lies in the band, and its size is rough", "VASP supplied the band edges' small steps from the k-mesh to the true extrema, and the spin–orbit shift", "the two mixed elements' chemical potentials differ as the energies of formation of AlN and GaN do, or as nearly as the contact allows", "in choosing the cells, any more or less N than a stoichiometric face has was priced at whichever end of the semiconductor's range of chemical potentials favours it least", "AlGaN₂ is an ordered crystal, which stands for the alloy with equal parts", "the search could add or remove outer atoms, so the element that meets the contact needn't be the one that usually ends this face"], "caution": "Some of these results are doubtful; see the notes after them.", "electron_barrier_eV": 1.45, "hole_barrier_eV": 2.73, "hse06_band_gap_eV": 4.18, "interface_energy_J_per_m2": -0.12, "interface_energy_with_no_reservoir_J_per_m2": 0.62, "values_are": "means over the cells", "cells_without_a_result": 0, "barrier_standard_error_eV": 0.27, "barrier_standard_error_is": "from the 0.27 eV by which such a contact's cells usually scatter", "chemical_potentials_against_the_elements_eV": {"Al": -2.6, "Ga": -0.65, "N": -0.65, "Mg": -0.1, "La": -0.31}, "cells": [{"contact_face": "(111)", "contact_strains_percent": [2.7, 2.7], "area_angstrom2": 25.7, "formula": "Al12Ga12La5Mg11N27", "electron_barrier_eV": 1.45, "hole_barrier_eV": 2.73, "interface_energy_J_per_m2": -0.12, "rough_electron_barrier_at_the_opposite_face_eV": 1.38, "k_mesh": [6, 6, 1], "largest_force_eV_per_angstrom": 0.133, "relaxation_settled": true, "thickest_mixed_layer_angstrom": 1.9, "contact_atoms": 16, "contact_atoms_over_3.6_angstrom_from_the_semiconductors": 7, "structure_from_the_learned_potential": {"lattice_angstrom": [[4.718, 2.724, 0.0], [-4.718, 2.724, 0.0], [0.8, -0.035, 37.824]], "species": ["Mg", "Mg", "La", "N", "Mg", "N", "La", "Ga", "N", "N", "N", "Ga", "Ga", "Al", "Al", "Al", "N", "N", "N", "Ga", "Ga", "Ga", "N", "N", "N", "Al", "Al", "Al", "N", "N", "N", "Ga", "Ga", "Ga", "N", "N", "N", "Al", "Al", "Al", "N", "N", "N", "Ga", "Ga", "Ga", "N", "N", "N", "Al", "Al", "Al", "N", "N", "N", "Mg", "La", "N", "Mg", "Mg", "Mg", "La", "Mg", "Mg", "Mg", "La", "Mg"], "cartesian_positions_angstrom": [[2.632, 1.452, -13.888], [-0.658, 1.258, -13.467], [0.934, 3.835, -12.107], [3.148, 2.689, -12.128], [-2.053, 3.8, -10.9], [-0.134, 3.502, -10.026], [-0.574, 1.01, -10.16], [0.013, 3.625, -8.113], [0.039, -0.012, -7.358], [1.498, 2.69, -7.271], [-1.548, 2.777, -7.27], [-3.032, 3.648, -8.198], [3.1, 3.629, -7.315], [-1.567, 2.792, -5.366], [0.067, -0.034, -5.409], [1.506, 2.681, -5.366], [-3.147, 3.623, -4.802], [-1.57, 0.9, -4.95], [0.001, 3.64, -4.804], [-3.145, 3.632, -2.846], [-1.573, 0.908, -2.846], [0.0, 3.632, -2.846], [-1.573, 2.724, -2.178], [0.0, 0.0, -2.178], [1.573, 2.724, -2.178], [-1.573, 2.724, -0.286], [0.0, 0.0, -0.286], [1.573, 2.724, -0.286], [-3.145, 3.632, 0.286], [-1.573, 0.908, 0.286], [0.0, 3.632, 0.286], [-3.145, 3.632, 2.252], [-1.573, 0.908, 2.252], [0.0, 3.632, 2.252], [-1.573, 2.724, 2.919], [0.0, 0.0, 2.919], [1.573, 2.724, 2.919], [-1.574, 2.726, 4.807], [0.002, -0.001, 4.809], [1.574, 2.724, 4.807], [-3.147, 3.633, 5.397], [-1.571, 0.91, 5.388], [0.0, 3.628, 5.392], [-1.572, 0.919, 7.334], [0.002, 3.624, 7.341], [1.567, 0.909, 7.351], [-0.017, 5.437, 8.012], [-1.575, 2.733, 8.031], [1.589, 2.731, 8.029], [-0.025, 5.394, 9.877], [-1.617, 2.781, 9.908], [1.65, 2.726, 9.9], [1.5, 0.889, 10.525], [0.039, 3.594, 10.58], [-1.54, 0.974, 10.605], [0.053, 1.815, 11.801], [1.41, 4.466, 12.725], [1.148, 2.314, 13.39], [2.829, 1.991, 14.451], [-0.081, 1.971, 14.971], [-2.705, 2.123, 16.333], [3.719, 2.118, 17.635], [0.6, 2.119, 17.96], [-2.571, 2.112, 19.396], [3.723, 2.134, 20.94], [0.564, 2.116, 21.229], [-2.644, 2.0, 22.419]]}, "structure_relaxed_in_r2scan": {"lattice_angstrom": [[4.718, 2.724, 0.0], [-4.718, 2.724, 0.0], [0.725, 0.045, 37.961]], "species": ["Mg", "Mg", "La", "N", "Mg", "N", "La", "Ga", "N", "N", "N", "Ga", "Ga", "Al", "Al", "Al", "N", "N", "N", "Ga", "Ga", "Ga", "N", "N", "N", "Al", "Al", "Al", "N", "N", "N", "Ga", "Ga", "Ga", "N", "N", "N", "Al", "Al", "Al", "N", "N", "N", "Ga", "Ga", "Ga", "N", "N", "N", "Al", "Al", "Al", "N", "N", "N", "Mg", "La", "N", "Mg", "Mg", "Mg", "La", "Mg", "Mg", "Mg", "La", "Mg"], "cartesian_positions_angstrom": [[2.68, 1.464, -13.853], [-0.615, 1.253, -13.542], [1.033, 3.889, -12.076], [3.235, 2.708, -12.153], [-1.949, 3.899, -10.805], [-0.042, 3.54, -10.021], [-0.4, 1.089, -10.286], [0.016, 3.619, -8.082], [0.029, -0.009, -7.347], [1.499, 2.687, -7.233], [-1.538, 2.736, -7.252], [-3.044, 3.626, -8.089], [3.064, 3.602, -7.712], [-1.565, 2.739, -5.372], [0.02, -0.006, -5.421], [1.54, 2.706, -5.359], [-3.146, 3.621, -4.799], [-1.573, 0.898, -4.838], [-0.004, 3.646, -4.795], [-3.145, 3.632, -2.846], [-1.573, 0.908, -2.846], [0.0, 3.632, -2.846], [-1.573, 2.724, -2.178], [0.0, 0.0, -2.178], [1.573, 2.724, -2.178], [-1.573, 2.724, -0.286], [0.0, 0.0, -0.286], [1.573, 2.724, -0.286], [-3.145, 3.632, 0.286], [-1.573, 0.908, 0.286], [0.0, 3.632, 0.286], [-3.145, 3.632, 2.252], [-1.573, 0.908, 2.252], [0.0, 3.632, 2.252], [-1.573, 2.724, 2.919], [0.0, 0.0, 2.919], [1.573, 2.724, 2.919], [-1.577, 2.725, 4.812], [0.002, -0.004, 4.814], [1.575, 2.725, 4.812], [-3.149, 3.636, 5.39], [-1.568, 0.91, 5.381], [-0.0, 3.625, 5.384], [-1.57, 0.916, 7.341], [0.004, 3.622, 7.346], [1.568, 0.907, 7.357], [-0.014, 5.434, 7.996], [-1.574, 2.731, 8.01], [1.589, 2.728, 8.012], [-0.019, 5.39, 9.884], [-1.613, 2.77, 9.907], [1.646, 2.73, 9.906], [1.505, 0.891, 10.493], [0.035, 3.586, 10.545], [-1.531, 0.968, 10.562], [0.062, 1.815, 11.818], [1.44, 4.466, 12.8], [1.19, 2.349, 13.376], [2.88, 2.001, 14.44], [0.01, 2.027, 15.033], [-2.689, 2.143, 16.378], [3.718, 2.14, 17.629], [0.606, 2.148, 18.093], [-2.585, 2.136, 19.467], [3.717, 2.146, 20.968], [0.566, 2.125, 21.37], [-2.64, 2.057, 22.507]]}}], "notes_on_the_results": {"notes": ["in cell 1 one or more of the contact's atoms have at least four N neighbours, as in their nitride, which the mixed layer's thickness can miss; the barrier is that of this reacted interface", "in cell 1 the two interfaces together hold much more N than the semiconductor's formula gives, as the search could add and remove atoms; a real contact with less N to draw on could have another barrier", "in its cell the two crystals have mixed, so the interface isn't abrupt: the barrier there is that of the mixed layer found, and not of the contact's own crystal and face, and the interface energy includes the heat of that reaction, as far as this thin cell and short search let it go", "the search could add or remove atoms at the chemical potentials given, as if from a reservoir, and the interface energy includes what that gained; had the two crystals been their only source, with pure elements left over or the alloy's proportions shifted, the same cells would give 0.62 J/m², or less if those elements reacted in turn"]}, "run_times": ["structure search with the learned potential PET-MAD (67 atoms): 252 s on 16 vCPUs (AMD EPYC).", "r²SCAN relaxation in our DFT code (67 atoms): 254 s on 16 vCPUs (Intel Xeon).", "r²SCAN single point in our DFT code (67 atoms): 224 s on 16 vCPUs (Intel Xeon)."]}